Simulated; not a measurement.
{"formula": "LaPtPO", "space_group": "P4/nmm", "property": "Bader charges", "method": {"name": "r²SCAN, with Bader's analysis of the density", "program": "our DFT code", "known_error": "In our tests on over 100 crystals, our DFT code's and VASP's mean charges of an element differed by 0.01 e in the median, and by about 0.3 e at most, in perchlorates, where our DFT code's match a calculation with all the electrons."}, "notes": ["A Bader charge is not an oxidation state: in a salt it's usually smaller, and in an alloy it also counts how the atoms share the space.", "Our own script averages the atoms' charges, and gives any maximum of the density on a bond between two like atoms of a non-metal or metalloid to those atoms.", "Electrons between the atoms, as in an electride, count as an atom's unless the density has a maximum there.", "The values leave out spin–orbit coupling."], "structure": {"origin_choice": 2, "cell": {"a": 4.211, "c": 8.164}, "sites": [["La", "2c", 0.25, 0.25, 0.3585], ["Pt", "2a", 0.75, 0.25, 0], ["P", "2c", 0.25, 0.25, 0.8583], ["O", "2b", 0.75, 0.25, 0.5]], "relaxed_in": "r²SCAN", "starting_structure": "a calculated one from the Open Quantum Materials Database"}, "values": {"mean_charges_e": {"La": 2.02, "Pt": -0.45, "P": -0.21, "O": -1.36}, "mean_basin_volumes_Å3": {"La": 19.5, "Pt": 20.0, "P": 19.1, "O": 13.8}}, "ground_state": {"method": "r²SCAN", "program": "our DFT code", "energy_above_hull_meV_per_atom": 73, "magnetic_order": "none"}, "run_times": {"this_property": ["Our DFT code, r²SCAN single point with Bader charges (8 atoms, 576 k-points): 23 s on 4 vCPUs (Intel Xeon)."]}}